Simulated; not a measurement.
{"formula": "CuSCN", "space_group": "P6_3mc", "property": "point defect", "of": {"defect": "Si on N's site"}, "method": {"name": "r²SCAN supercell at one k-point, searched from several starting structures in PBEsol, corrected for its size, and set against HSE06's band edges", "program": "VASP 6.6.1, with our DFT code for the band edges and the permittivity, and pydefect 0.10.1 for the correction", "known_error": "Twenty-four acceptors' levels were 0.26 eV from measured ones on average, and mostly too deep; formation energies were 0.5 eV off for Schottky and Frenkel pairs, nearly all in halides, and a like calculation of neutral oxygen vacancies was 0.8 eV off."}, "notes": ["Charges from +1 to −1 were calculated, in a supercell of 56 atoms whose images lie 10.0 Å apart. There, at one mean-value k-point, away from Γ, VASP relaxed eleven defect structures with PBEsol, and then, with r²SCAN, the best at each charge that the defect held. A relaxation stops, often at its first step in the second functional, once it is predicted to gain under 4 meV more in the first or 8 meV in the second, and that gain is counted. One that runs out of steps may have up to 50 meV left. The size correction (after Kumagai and Oba) uses a static permittivity of 4.8 to 6.4 by axis.", "The remaining notes are on the crystal's structure and ground state.", "r²SCAN puts Cu's and Ag's filled d levels too high, so such a compound's gap is typically 0.6 to 1.1 eV too narrow, and can close."], "caution": "Some of these results are doubtful; see the notes after them.", "structure": {"cell": {"a": 3.789, "c": 10.915}, "sites": [["Cu", "2b", "1/3", "2/3", 0], ["C", "2b", "1/3", "2/3", 0.2793], ["N", "2b", "1/3", "2/3", 0.1726], ["S", "2b", "1/3", "2/3", 0.4315]], "relaxed_in": "r²SCAN", "starting_structure": "a calculated one from the Materials Project"}, "values": {"host_band_gap_eV": 3.2, "stable_charges": [1, 0, -1], "transition_levels": [{"charges": "+1/0", "above_valence_band_eV": 0.47, "below_conduction_band_eV": 2.73}, {"charges": "0/-1", "above_valence_band_eV": 1.5, "below_conduction_band_eV": 1.69}], "formation_energy_with_fermi_level_at_valence_band_top_eV": {"+1": 5.74, "0": 6.2, "-1": 7.71}, "formation_energy_with_fermi_level_in_mid_gap_eV": 6.11, "growth_for_these_energies": {"chemical_potentials_from_elements_at_0_K_eV": {"Si": -2.99, "N": 0.0}, "in_equilibrium_with": ["the phases into which the crystal would decompose, in its place", "solid Si₃N₄ from the Materials Project"]}, "unpaired_electrons": {"+1": 0, "0": 1, "-1": 0}, "capture_of_a_carrier": {"charge_before": 0, "captures": "electron", "zero_phonon_line_eV": 1.69, "relaxation_energy_eV": 0.38, "mean_phonon_energy_meV": 73, "huang_rhys_factor": 5.3, "classical_barrier_to_nonradiative_capture_eV": 1.11, "emission_peak_if_radiative_eV": 1.31, "emission_width_at_300_K_eV": 0.42}}, "ground_state": {"method": "r²SCAN", "program": "our DFT code", "energy_above_hull_meV_per_atom": 286, "magnetic_order": "none"}, "notes_on_the_results": {"notes": ["Aligned by the mean electrostatic potential, HSE06's valence-band top lies 0.64 eV below r²SCAN's, and its conduction-band bottom 0.36 eV above r²SCAN's, whose gap is 2.20 eV with the supercell's settings. Unless it is said below, a deep level stays put while those edges move, so its depth changes by that edge's shift.", "At a charge of −1, it has 1 C at 1.71 Å, 1 N at 1.83 Å and 1 Cu at 2.25 Å, where N had 1 C at 1.16 Å and 1 Cu at 1.88 Å, and lies 1.3 Å off the site, and one C atom has moved 1.1 Å away from the defect's site. At a charge of 0, with one unpaired electron and 49% of the atoms' spin on one C, it has 1 C at 1.72 Å, 1 N at 1.85 Å and 1 Cu at 2.23 Å, where N had 1 C at 1.16 Å and 1 Cu at 1.88 Å, and lies 1.2 Å off the site, and one C atom has moved 1.0 Å away from the defect's site. At a charge of +1, it has 1 C at 1.74 Å, 1 N at 1.91 Å and 1 Cu at 2.23 Å, where N had 1 C at 1.16 Å and 1 Cu at 1.88 Å, and lies 1.1 Å off the site, and one C atom has moved 1.0 Å away from the defect's site.", "By these energies the crystal can't form from N₂ at 1000 K and 1 bar (−1.03 eV for N), so, of the growths that its competing phases allow, the one that needs the least of that gas is taken, whether or not it is the best. These energies put the crystal 282 meV per atom above its competing phases of other formulas, so it is taken as level with them, which narrows the chemical potentials' range or fixes them.", "At a charge of 0 the defect can capture an electron from the conduction-band bottom, which frees 1.69 eV. The atoms then move, by 2.3 amu^½ Å in mass-weighted distance, and give 0.38 eV to phonons, so the emission peaks at 1.31 eV. Of that relaxation, 0.07 eV is the correction for the cell's size, mostly for the ions' polarisation beyond it. The motion and its forces are only those within the cell. By the forces that set off that motion, the phonons' mean energy is 73 meV, and so the Huang–Rhys factor is 5.3. That makes the band 0.39 eV wide at half its height in the cold, and 0.42 eV at 300 K. The two states' parabolas cross 1.1 eV up, which is the classical barrier to capture without light. Any error in HSE06's gap passes into these energies. Stiff modes rule the phonons' mean energy, so the Huang–Rhys factor is a lower bound. The electron is taken from its band's edge, though by this method it first traps itself in this crystal, by 0.42 eV, which would lower the zero-phonon line by as much. In our tests in GaN, this method's emission peaks were 0.15 to 0.9 eV too low.", "These further numbers aren't settled. At a charge of 0 the search for a trapped hole found one that is bound by 1.35 eV, but only 24% of it lies on its leading atom. The distortion that traps the hole costs 0.37 eV, so that its light would peak at 1.49 eV.", "No growth is in equilibrium with so unstable a crystal. Its own atoms' chemical potentials are on average 0.28 eV higher than those that are used, and one element's may be many times that, which would shift the formation energies, but not the levels.", "The level (+1/0) lies inside r²SCAN's own valence band, and would leave the gap if it moved with that edge to HSE06's. Only the nearest neighbours are listed, so longer bonds may be left out. HSE06 often makes so wide a gap too narrow, by a few tenths of an eV or, in the widest, by over 2 eV, so levels may lie further from one edge or both than is given, and one just inside the true gap may be missed. The edges' error also passes into the formation energies of charged states, and of those with a shallow or localised carrier."]}, "run_times": {"this_property": ["Our DFT code, r²SCAN single point (8 atoms, 108 k-points): 6 s on 4 vCPUs (Intel Xeon 6975P-C).", "Our DFT code, HSE06 single point with band energies (8 atoms, 108 k-points, bands at 2 k-points): 28 s on 16 vCPUs (AMD EPYC).", "Our DFT code, r²SCAN single point with band energies (8 atoms, 192 k-points, bands at 4 k-points): 6 s on 4 vCPUs (Intel Xeon 6975P-C).", "Our DFT code, r²SCAN DFPT Γ-point phonons, permittivity and Born charges with their ground state (8 atoms, 147 k-points, further k-points of its own for the field's response): 1.9 min on 4 vCPUs (Intel Xeon Platinum 8259CL).", "pydefect, finite-size charge corrections, 16 runs: 2 to 3 s each on 4 vCPUs, summing to 37 s.", "Its runs, timed or not, include those on the perfect crystal, and any on an element, but not those behind its hull of competing phases."]}}